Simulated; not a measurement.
{"formula": "C6H4Br2", "space_group": "P2_1/c", "property": "spin–orbit splittings at the band edges", "method": {"name": "r²SCAN with spin–orbit coupling", "program": "dft", "known_error": "In our tests on 11 semiconductors with no atom heavier than tellurium, r²SCAN's split-off energies were typically 5% under the measured ones (in Carrier and Wei, arXiv:cond-mat/0403409), while its gaps are usually too narrow, and its spin splittings have had only one test against measurement (Sakano et al., arXiv:1205.3005)."}, "notes": ["The bands, and so the gap, were made self-consistent with spin–orbit coupling, with no atom moved.", "The crystal has an inversion, which with time reversal keeps every level twofold, so no band's spins are split.", "Coordinates of k are in the reciprocal axes of the conventional cell.", "The remaining notes are on the crystal's structure and ground state.", "In a crystal of molecules, the gap in r²SCAN+rVV10 was typically 35 to 45% narrower than by G₀W₀ in our tests."], "values": {"r²SCAN_gap_without_the_coupling_eV": 3.97, "r²SCAN_gap_with_the_coupling_eV": 3.97, "valence_top_at": "near k = (0.11, 0.32, −0.31)", "conduction_bottom_at": "near k = (0.5, 0.41, 0.01)", "valence_spin_splitting_meV": 0, "valence_spin_splitting_coefficient_α_eV_Å": 0, "conduction_spin_splitting_meV": 0, "conduction_spin_splitting_coefficient_α_eV_Å": 0}, "structure": {"cell": {"a": 3.932, "b": 5.664, "c": 14.445, "beta": 98.88}, "sites": [["C", "4e", 0.0022, 0.0695, 0.0929], ["C", "4e", 0.1514, 0.6415, 0.5717], ["C", "4e", 0.1512, 0.7131, 0.4798], ["H", "4e", 0.003, 0.1232, 0.1649], ["H", "4e", 0.2689, 0.622, 0.9638], ["Br", "4e", 0.3626, 0.6616, 0.1708]], "relaxed_in": "r²SCAN+rVV10", "starting_structure": "a measured one from the Crystallography Open Database"}, "ground_state": {"method": "r²SCAN+rVV10", "program": "dft", "energy_above_hull_meV_per_atom": 175, "magnetic_order": "none"}, "notes_on_the_results": {"notes": ["Without the coupling, neither edge is a threefold level that lies clear of the other bands, so no split-off energy is given."]}, "run_times": {"this_property": ["r²SCAN single point (24 atoms, 30 k-points): 10 s on 4 vCPUs (AMD EPYC).", "r²SCAN single point (24 atoms, 140 k-points): 10 s on 16 vCPUs (AMD EPYC).", "r²SCAN single point with band energies, 2 runs (24 atoms, 30 k-points): 5 s (bands at 19 k-points) and 10 s (bands at 71 k-points) on 16 vCPUs (AMD EPYC).", "r²SCAN+SOC single point with band energies (24 atoms, 30 k-points, with a search for the band edges over many further k-points): 17 s on 16 vCPUs (AMD EPYC).", "Together these used 12 vCPU-minutes."]}}